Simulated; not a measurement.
{"formula": "Mg3Ag2Zn", "space_group": "Cmmm", "property": "plasma frequency and Fermi velocity", "method": {"name": "r²SCAN", "program": "The DFT code and BoltzTraP2 26.3.1", "known_error": "In our tests on 28 metals, its plasma frequencies missed the measured ones by 13% in the median and were mostly too high, most of all in the magnets Fe and FeSn, at 1.7 and 2.6 times the measured."}, "notes": ["BoltzTraP2 interpolated the bands from 6099 irreducible k-points. The sums over the Fermi surface are at 300 K, without spin–orbit coupling. The plasma frequency is Drude's, unscreened. All electrons are taken to have one mean free path λ, which isn't calculated. Correlations that make electrons heavier are left out."], "values": {"plasma_frequency_eV": 7.74, "rms_fermi_velocity_1e5_m_per_s": 12.4, "resistivity_times_mean_free_path_1e-16_ohm_m2": 10.5, "lowest_plasma_frequency_eV": 7.58, "highest_plasma_frequency_eV": 8.03, "resistivity_times_mean_free_path_along_best_axis_1e-16_ohm_m2": 9.85, "resistivity_times_mean_free_path_along_worst_axis_1e-16_ohm_m2": 11.0}, "structure": {"cell": {"a": 4.639, "b": 13.941, "c": 3.3}, "sites": [["Mg", "2a", 0, 0, 0], ["Mg", "4i", 0, 0.3341, 0], ["Ag", "4j", 0, 0.1664, 0.5], ["Zn", "2c", 0.5, 0, 0.5]], "relaxed_in": "r²SCAN", "starting_structure": "a calculated one from the Alexandria database"}, "ground_state": {"method": "r²SCAN", "program": "dft", "energy_above_hull_meV_per_atom": 19, "magnetic_order": "none"}, "notes_on_the_results": {"notes": ["The plasma frequency is 8.03 eV along a, 7.62 along c and 7.58 along b, with a root mean square of 7.74. On their own k-mesh, these sums have 0.27 states per eV and atom at the Fermi level.", "The resistivity times λ is 9.85 × 10⁻¹⁶ Ω m² along a, 10.6 along c and 11.0 along b, with a harmonic mean of 10.5."]}, "run_times": {"this_property": ["r²SCAN single point with band energies (6 atoms, 384 k-points, bands at 132 k-points): 10 s on 4 vCPUs (AMD EPYC).", "r²SCAN single point with band energies, 12 runs (6 atoms, 384 k-points): from 5 s (bands at 320 k-points) to 39 s (bands at 822 k-points) on 16 vCPUs (AMD EPYC), summing to 2.6 min.", "BoltzTraP2, band interpolation and Boltzmann transport, 4 runs (6 atoms, 6 bands): from 14 s (132 irreducible k-points) to 50 s (2,194 irreducible k-points) on 4 vCPUs (AMD EPYC), summing to 96 s.", "BoltzTraP2, band interpolation and Boltzmann transport (6 atoms, 6 bands, 6,099 irreducible k-points): 1.9 min on 32 vCPUs (Intel Xeon).", "Together these used 1.8 vCPU-hours."]}}